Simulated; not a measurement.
{"formula": "Hf2Ni3Ga5", "space_group": "Cmc2_1", "property": "plasma frequency and Fermi velocity", "method": {"name": "r²SCAN", "program": "The DFT code and BoltzTraP2 26.3.1", "known_error": "In our tests on 28 metals, its plasma frequencies missed the measured ones by 13% in the median and were mostly too high, most of all in the magnets Fe and FeSn, at 1.7 and 2.6 times the measured."}, "notes": ["BoltzTraP2 interpolated the bands from 330 irreducible k-points. The sums over the Fermi surface are at 300 K, without spin–orbit coupling. The plasma frequency is Drude's, unscreened. All electrons are taken to have one mean free path λ, which isn't calculated. Correlations that make electrons heavier are left out."], "values": {"plasma_frequency_eV": 3.39, "rms_fermi_velocity_1e5_m_per_s": 4.31, "resistivity_times_mean_free_path_1e-16_ohm_m2": 19.3, "lowest_plasma_frequency_eV": 1.75, "highest_plasma_frequency_eV": 5.08, "resistivity_times_mean_free_path_along_best_axis_1e-16_ohm_m2": 9.05, "resistivity_times_mean_free_path_along_worst_axis_1e-16_ohm_m2": 70.1}, "structure": {"cell": {"a": 3.981, "b": 23.329, "c": 6.337}, "sites": [["Hf", "4a", 0, 0.0204, 0], ["Hf", "4a", 0, 0.3279, 0.0322], ["Ni", "4a", 0, 0.107, 0.7379], ["Ni", "4a", 0, 0.2758, 0.5429], ["Ni", "4a", 0, 0.4512, 0.7804], ["Ga", "4a", 0, 0.0994, 0.3534], ["Ga", "4a", 0, 0.2067, 0.8329], ["Ga", "4a", 0, 0.2116, 0.2462], ["Ga", "4a", 0, 0.379, 0.4998], ["Ga", "4a", 0, 0.4495, 0.1702]], "relaxed_in": "r²SCAN", "starting_structure": "a calculated one from the Alexandria database"}, "ground_state": {"method": "r²SCAN", "program": "dft", "energy_above_hull_meV_per_atom": 27, "magnetic_order": "none"}, "notes_on_the_results": {"notes": ["The plasma frequency is 5.08 eV along a, 2.39 along c and 1.75 along b, with a root mean square of 3.39. On their own k-mesh, these sums have 0.35 states per eV and atom at the Fermi level.", "The resistivity times λ is 9.05 × 10⁻¹⁶ Ω m² along a, 32.9 along c and 70.1 along b, with a harmonic mean of 19.3."]}, "run_times": {"this_property": ["r²SCAN single point with band energies, 5 runs (20 atoms, 144 k-points): from 32 s (bands at 68 k-points) to 4.7 min (bands at 320 k-points) on 16 vCPUs, summing to 8.7 min.", "BoltzTraP2, band interpolation and Boltzmann transport, 3 runs (20 atoms): from 4 s (9 bands, 68 irreducible k-points) to 4 s (10 bands, 330 irreducible k-points) on 4 vCPUs (AMD EPYC), summing to 12 s.", "Together these used 2.3 vCPU-hours."]}}